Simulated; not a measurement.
{"material": "amorphous C₆₈Si₁₄N₁₃H₅ at 2.509 g/cm³", "family": "covalent amorphous films", "design": {"base": "C", "second": "H", "second_percent": 5, "third": "Si", "third_percent": 14, "fourth": "N", "fourth_percent": 13, "packing": 80}, "nominal_atomic_percent": {"C": 68.0, "H": 5.0, "N": 13.0, "Si": 14.0}, "method": "One cell of this glass, which learned potentials quenched from the melt and DFT then relaxed. One cell's values scatter about the glass's. Springs hindered gas molecules from forming while it was hot, and where there is Si they also hinder any O from bonding to C or H. The density is an input. So fast a quench leaves far more dangling bonds than a real film has, and the composition may really crystallise or unmix. VASP then calculated the cells in r²SCAN+rVV10 at one k-point, without spin. A cell counts as relaxed if no force is over 0.15 eV/Å. A learned potential proposes how the ions follow a strain or a field, and directions in which it slides are pinned. That can leave one cell's modulus a fifth too high. The moduli are Voigt's averages, an upper bound. Neighbours are counted within 0.4 Å of the sum of their covalent radii but not across four-membered rings, and their means are over the atoms other than hydrogen. The mean bond length averages each kind of bond's median, and leaves out bonds to hydrogen. The formation energy is from the elements' crystals and molecules, whose runs had their own cutoff and k-meshes, with no correction. The electrons' responses are plain r²SCAN's. The spectrum is of independent electrons on a finer mesh, with the empty bands raised by HSE06's shift. The index is at 633 nm, from ε∞ in a finite field, with that spectrum's dispersion. A defect's absorption can pull a cell's index below √ε∞.", "check_against_measurements": {"summary": "Against measurements on deposited films, at their measured densities, this method's mean error, and its root-mean-square error in a change, were: Young's modulus 15% high and 31% (9 cases, and 4 with no value); index 31% high and 76% (10 cases, and 7 with no value); dielectric constant κ 4% low and 23% (13 cases, and 1 with no value). Over amorphous materials of all sorts, they were 1% high and 2% for 50 bond lengths, and 1% high and 13% for 53 coordination numbers. The index did no better than predicting no change. No formation energy or thermal conductivity was compared.", "properties": {"Young's modulus": {"bar": "missed, with an error in a change of 31%, against a bar of 22% and 143% for predicting no change", "least_change_taken_as_resolved": "37%"}, "dielectric constant κ": {"bar": "missed, with an error in a change of 23%, against a bar of 15% and 40% for predicting no change", "least_change_taken_as_resolved": "27%"}, "mean bond length": {"bar": "missed, with an error in a change of 2.7% among films, against a bar of 2% and 22% for predicting no change", "least_change_taken_as_resolved": "4%"}, "mean coordination number": {"bar": "missed, with an error in a change of 13% (15% among films), against a bar of 10% and 69% for predicting no change", "least_change_taken_as_resolved": "17%"}}, "failed": {"refractive index": "an error in a change of 76%, against a bar of 3.5% and 18% for predicting no change"}}, "atoms_in_the_cell": {"C": 68, "H": 5, "N": 13, "Si": 14}, "density_g_per_cm3": 2.509, "youngs_modulus_gpa": 238.956, "mean_coordination": 3.168, "mean_bond_length_angstrom": 1.584, "formation_energy_ev_per_atom": 0.298, "pressure_gpa": -2.568, "bulk_modulus_gpa": 165.311, "shear_modulus_gpa": 94.893, "hse06_gap_between_levels_at_gamma_ev": 0.518, "failures": ["It gave no response to a field. Its gap in r²SCAN is under 0.25 eV, which is too narrow for a finite field."], "structure_from_the_learned_potential": {"cubic_cell_side_angstrom": 9.742, "positions_angstrom": {"C": [[8.269, 3.719, 0.651], [3.535, 3.132, 5.242], [8.423, 7.215, 8.574], [4.242, 0.599, 0.209], [6.555, 5.658, 0.966], [6.194, 5.942, 4.571], [5.002, 4.076, 2.163], [6.974, 3.696, 3.675], [0.631, 9.35, 8.98], [4.742, 8.257, 1.724], [5.389, 9.403, 3.882], [0.559, 0.713, 8.029], [6.887, 7.028, 5.164], [2.637, 7.787, 0.575], [7.11, 4.51, 0.296], [0.474, 3.913, 7.439], [4.38, 6.436, 6.894], [8.22, 4.584, 5.397], [1.714, 3.585, 8.179], [8.175, 3.319, 6.302], [2.178, 9.093, 1.103], [5.818, 2.43, 9.632], [5.653, 0.861, 3.05], [2.669, 0.055, 6.682], [8.827, 1.851, 3.111], [6.615, 1.836, 0.903], [5.257, 5.262, 1.408], [8.73, 5.671, 6.215], [5.561, 4.236, 8.094], [3.901, 4.068, 6.248], [8.686, 6.954, 0.06], [2.443, 2.322, 7.954], [9.123, 1.525, 7.722], [6.157, 3.729, 9.234], [3.847, 7.261, 1.006], [1.197, 8.215, 8.527], [4.557, 8.449, 3.098], [1.268, 7.774, 7.172], [2.955, 0.536, 0.605], [3.906, 5.502, 6.044], [3.898, 2.471, 8.196], [1.932, 8.559, 6.257], [4.05, 5.884, 0.847], [5.724, 3.331, 3.036], [0.182, 5.316, 6.983], [7.902, 2.348, 0.988], [1.854, 7.225, 9.318], [3.08, 4.808, 0.415], [4.641, 1.811, 9.204], [5.346, 9.368, 0.837], [7.781, 7.595, 7.465], [9.251, 2.942, 7.131], [4.451, 2.02, 4.866], [2.265, 4.745, 8.982], [0.608, 9.355, 0.782], [3.634, 7.734, 3.924], [1.949, 1.011, 7.492], [5.222, 2.084, 3.683], [1.091, 6.292, 7.36], [7.891, 6.785, 6.249], [6.95, 4.745, 4.605], [1.846, 6.018, 8.545], [9.114, 3.928, 4.405], [4.496, 3.57, 7.505], [0.3, 0.936, 1.333], [6.013, 0.748, 1.689], [8.268, 3.07, 3.678], [8.865, 1.61, 1.793]], "H": [[5.978, 5.13, 7.653], [6.352, 2.705, 5.672], [8.479, 1.573, 8.618], [1.645, 1.235, 5.647], [2.268, 9.085, 2.191]], "N": [[9.471, 4.169, 0.959], [5.965, 0.063, 6.862], [2.32, 2.724, 2.523], [8.191, 9.721, 5.056], [0.511, 6.504, 2.324], [1.103, 1.615, 4.883], [2.937, 5.15, 3.391], [7.847, 8.186, 2.517], [7.183, 2.432, 6.184], [4.834, 7.371, 7.48], [0.701, 4.238, 4.277], [0.643, 8.89, 3.637], [6.301, 8.654, 9.661]], "Si": [[1.924, 2.969, 4.22], [7.123, 8.597, 4.152], [4.535, 0.329, 5.702], [7.123, 7.468, 1.033], [9.605, 8.17, 2.271], [0.109, 5.779, 0.861], [3.217, 4.07, 2.057], [1.354, 5.818, 3.732], [9.648, 0.622, 4.212], [1.907, 7.967, 4.495], [1.789, 1.822, 1.211], [7.559, 0.763, 6.455], [4.186, 6.053, 4.27], [6.163, 8.447, 7.93]]}}, "structure_relaxed_by_dft": {"cubic_cell_side_angstrom": 9.742, "positions_angstrom": {"C": [[8.269, 3.733, 0.604], [3.519, 3.122, 5.25], [8.429, 7.318, 8.555], [4.228, 0.605, 0.21], [6.558, 5.709, 0.939], [6.17, 5.923, 4.603], [5.058, 4.063, 2.156], [6.961, 3.676, 3.718], [0.72, 9.4, 8.971], [4.757, 8.269, 1.753], [5.411, 9.414, 3.884], [0.585, 0.699, 8.02], [6.878, 7.023, 5.169], [2.683, 7.816, 0.638], [7.103, 4.534, 0.286], [0.465, 3.912, 7.478], [4.302, 6.434, 6.942], [8.216, 4.587, 5.389], [1.725, 3.576, 8.212], [8.186, 3.297, 6.305], [2.193, 9.117, 1.128], [5.809, 2.443, 9.628], [5.659, 0.872, 3.058], [2.649, 0.007, 6.627], [8.813, 1.869, 3.101], [6.59, 1.872, 0.927], [5.298, 5.28, 1.436], [8.714, 5.663, 6.227], [5.569, 4.253, 8.093], [3.905, 4.055, 6.252], [8.718, 7.04, 0.029], [2.469, 2.306, 7.892], [9.111, 1.504, 7.735], [6.14, 3.75, 9.25], [3.884, 7.28, 1.035], [1.398, 8.258, 8.541], [4.579, 8.458, 3.119], [1.289, 7.724, 7.21], [2.951, 0.57, 0.656], [3.834, 5.492, 6.091], [3.927, 2.442, 8.141], [1.889, 8.515, 6.226], [4.084, 5.891, 0.859], [5.729, 3.314, 3.058], [0.129, 5.315, 7.04], [7.889, 2.362, 0.977], [1.933, 7.287, 9.353], [3.164, 4.779, 0.401], [4.649, 1.803, 9.18], [5.34, 9.383, 0.853], [7.768, 7.653, 7.427], [9.251, 2.929, 7.154], [4.429, 1.99, 4.883], [2.264, 4.71, 9.037], [0.6, 9.369, 0.753], [3.648, 7.771, 3.978], [1.953, 0.995, 7.43], [5.217, 2.085, 3.72], [0.956, 6.321, 7.512], [7.876, 6.791, 6.258], [6.917, 4.721, 4.647], [1.571, 5.987, 8.824], [9.118, 3.948, 4.376], [4.532, 3.563, 7.485], [0.288, 0.96, 1.297], [5.99, 0.776, 1.709], [8.272, 3.083, 3.672], [8.854, 1.639, 1.782]], "H": [[5.996, 5.144, 7.651], [6.345, 2.682, 5.727], [8.498, 1.564, 8.652], [1.743, 1.127, 5.51], [2.208, 9.095, 2.222]], "N": [[9.497, 4.154, 0.819], [5.945, 0.03, 6.831], [2.319, 2.764, 2.526], [8.191, 9.719, 5.028], [0.557, 6.465, 2.183], [1.135, 1.575, 4.832], [2.967, 5.178, 3.375], [7.849, 8.179, 2.494], [7.19, 2.404, 6.212], [4.75, 7.385, 7.525], [0.71, 4.25, 4.269], [0.603, 8.854, 3.593], [6.289, 8.68, 9.659]], "Si": [[1.917, 2.98, 4.223], [7.142, 8.588, 4.142], [4.537, 0.261, 5.657], [7.128, 7.501, 1.008], [9.611, 8.128, 2.181], [0.173, 5.768, 0.639], [3.274, 4.064, 2.068], [1.343, 5.808, 3.64], [9.638, 0.609, 4.163], [1.86, 7.94, 4.457], [1.758, 1.845, 1.25], [7.583, 0.713, 6.479], [4.185, 6.069, 4.32], [6.126, 8.438, 7.925]]}}, "run_times": ["melt and quenches on learned NEPs in LAMMPS, and an anneal on PET-MAD-S 1.6, 6 runs (100 to 101 atoms): 5,204 to 6,161 s each on 4 vCPUs (AMD EPYC).", "r²SCAN+rVV10 relaxation in VASP, 6 runs (100 to 101 atoms): 330 to 724 s each on 16 vCPUs (AMD EPYC).", "r²SCAN response to a field in VASP, with no result, 3 runs: 42 to 100 s each on 16 vCPUs (AMD EPYC).", "r²SCAN+rVV10 elastic constants in VASP, 6 runs (100 to 101 atoms): 507 to 1,059 s each on 16 vCPUs (AMD EPYC, Intel Xeon).", "HSE06 levels in VASP, 4 runs (100 to 101 atoms): 83 to 101 s each on 16 vCPUs (AMD EPYC).", "r²SCAN optical spectrum in VASP, 4 runs (100 to 101 atoms): 234 to 383 s each on 16 vCPUs (AMD EPYC).", "r²SCAN response to a field in VASP (100 atoms): 1,589 s on 16 vCPUs (AMD EPYC).", "a step, with no result: 9,152 s on 16 vCPUs (AMD EPYC).", "r²SCAN+rVV10 force constants in VASP (100 atoms): 983 s on 16 vCPUs (AMD EPYC)."]}